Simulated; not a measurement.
{"formula": "CuCrTiS4", "space_group": "Imma", "property": "Bader charges", "method": {"name": "r²SCAN, with Bader's analysis of the density", "program": "our DFT code", "known_error": "In our tests on over 100 crystals, our DFT code's and VASP's mean charges of an element differed by 0.01 e in the median, and by about 0.3 e at most, in perchlorates, where our DFT code's match a calculation with all the electrons."}, "notes": ["A Bader charge is not an oxidation state: in a salt it's usually smaller, and in an alloy it also counts how the atoms share the space.", "Our own script averages the atoms' charges, and gives any maximum of the density on a bond between two like atoms of a non-metal or metalloid to those atoms.", "Electrons between the atoms, as in an electride, count as an atom's unless the density has a maximum there.", "The remaining notes are on the crystal's structure and ground state.", "r²SCAN can give a metal moments that are too large, or that the real one lacks, and can choose the wrong order."], "caution": "The crystal's structure or ground state is in some doubt; see the notes after the results.", "values": {"mean_charges_e": {"Cu": 0.62, "Cr": 1.4, "Ti": 1.86, "S": -0.97}, "mean_basin_volumes_Å3": {"Cu": 13.4, "Cr": 9.7, "Ti": 8.9, "S": 22.7}}, "structure": {"cell": {"a": 6.971, "b": 7.095, "c": 9.914}, "sites": [["Cu", "4e", 0, 0.25, 0.6249], ["Cr", "4a", 0, 0, 0], ["Ti", "4c", 0.25, 0.25, 0.25], ["S", "8h", 0, 0.0101, 0.2441], ["S", "8i", 0.2347, 0.25, 0.0054]], "relaxed_in": "r²SCAN", "starting_structure": "a calculated one from the Materials Project"}, "ground_state": {"method": "r²SCAN", "program": "our DFT code", "energy_above_hull_meV_per_atom": 0, "magnetic_order": "antiferromagnetic"}, "notes_on_the_results": {"notes": ["The remaining notes are on the crystal's structure and ground state.", "The ground state's bands, in r²SCAN, touch or overlap only slightly, and that functional can close a real gap."]}, "run_times": {"this_property": ["Our DFT code, r²SCAN single point with Bader charges (28 atoms, 192 k-points, spin-polarised): 96 s on 16 vCPUs (AMD EPYC)."]}}